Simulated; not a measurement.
{"formula": "NaTbGeO4", "space_group": "Pnma", "property": "phonon spectrum", "method": {"name": "harmonic phonons by finite displacements in r²SCAN", "program": "Our DFT code for the forces and phonopy 4.13 for the interpolation, with our own scripts for the force constants and sums", "known_error": "In our tests of r²SCAN on insulators without moments, the highest optical frequency at Γ, without any longitudinal shift, was typically 1.3% from the measured one (91 crystals) and the entropy at 298 K 1.2% (62), with nine in ten within about 6 and 4%, but one soft polar mode was 30% too low."}, "notes": ["The force constants are from frozen waves at 8 distinct wavevectors, on a superlattice that is at least 10 Å across.", "The LO–TO splitting is from Born charges and ε∞ found by perturbation theory in our DFT code with r²SCAN.", "The optical frequencies at Γ are without the shift of the longitudinal modes.", "The sums over the modes are given whether or not the crystal survives to each temperature, and leave out anharmonicity and thermal expansion.", "The sums also lack the part of the 4f electrons that are held in the core.", "An instability between the calculated wavevectors could be missed, as could a weak one to a uniform strain.", "The Debye temperature is that of a Debye spectrum with the same mean frequency, and can lie far from the usual one, which rests on the sound waves.", "The dispersion's lines are in the reciprocal axes of the conventional cell, and run from Γ up to the wave that doubles the primitive cell. A point with * is interpolated, which is least sure for the lowest branches, and can make a real mode imaginary. At ζ = 0 the longitudinal modes have their shift for that direction.", "Wavevectors q are in the reciprocal axes of the conventional cell.", "Our tests of these vibrations against measurement had no crystal with a partly filled 4f shell in the core.", "The remaining notes are on the crystal's structure and ground state.", "Tb is calculated as trivalent, with its 4f electrons held in the core, so their moment and levels are left out. Its PAW file is pslibrary's, regenerated with an added f projector that was set by agreement with VASP.", "Tb's filled 4f level can really lie above the anions' bands, and narrow the gap greatly.", "The gap in r²SCAN is usually too narrow, unless a real 4f level lies inside it."], "structure": {"cell": {"a": 11.459, "b": 6.47, "c": 5.274}, "sites": [["Na", "4a", 0, 0, 0], ["Tb", "4c", 0.2223, 0.25, 0.4973], ["Ge", "4c", 0.4038, 0.25, 0.0574], ["O", "4c", 0.0453, 0.25, 0.3212], ["O", "4c", 0.3908, 0.25, 0.7309], ["O", "8d", 0.1723, 0.543, 0.7093]], "relaxed_in": "r²SCAN", "starting_structure": "a calculated one from the Materials Project"}, "values": {"has_imaginary_modes": false, "highest_frequency_cm-1": 855, "optical_frequencies_at_gamma_cm-1": [61, 68, 86, 107, 107, 110, 112, 115, 123, 129, 134, 134, 136, 150, 155, 156, 160, 167, 170, 171, 174, 177, 183, 192, 194, 196, 202, 204, 210, 225, 228, 230, 242, 246, 247, 252, 267, 276, 277, 285, 285, 287, 290, 302, 306, 317, 319, 360, 362, 365, 374, 375, 380, 391, 407, 409, 413, 419, 419, 426, 443, 456, 460, 512, 541, 645, 646, 647, 648, 705, 709, 731, 731, 760, 767, 774, 779, 786, 788, 800, 840], "highest_longitudinal_frequency_at_gamma_cm-1": 855, "frequencies_at_zone_boundary_cm-1": {"q = (1/2, 0, 0)": [40, 40, 42, 42, 80, 80, 95, 95, 108, 108, 124, 124, 126, 126, 139, 139, 146, 146, 165, 165, 169, 169, 171, 171, 175, 175, 197, 197, 199, 199, 207, 207, 230, 230, 240, 240, 248, 248, 262, 262, 275, 275, 282, 282, 300, 300, 306, 306, 318, 318, 364, 364, 368, 368, 392, 392, 400, 400, 421, 421, 421, 421, 436, 436, 458, 458, 540, 540, 645, 645, 648, 648, 707, 707, 737, 737, 771, 771, 782, 782, 792, 792, 841, 841], "q = (0, 1/2, 0)": [70, 70, 71, 71, 84, 84, 100, 100, 109, 109, 120, 120, 136, 136, 147, 147, 148, 148, 160, 160, 161, 161, 166, 166, 200, 200, 201, 201, 210, 210, 221, 221, 225, 225, 231, 231, 249, 249, 253, 253, 273, 273, 274, 274, 281, 281, 296, 296, 345, 345, 348, 348, 374, 374, 379, 379, 410, 410, 413, 413, 423, 423, 443, 443, 487, 487, 499, 499, 671, 671, 679, 679, 712, 712, 736, 736, 764, 764, 776, 776, 786, 786, 813, 813], "q = (1/2, 1/2, 0)": [75, 75, 75, 75, 82, 82, 82, 82, 123, 123, 123, 123, 139, 139, 139, 139, 153, 153, 153, 153, 162, 162, 162, 162, 199, 199, 199, 199, 218, 218, 218, 218, 229, 229, 229, 229, 251, 251, 251, 251, 273, 273, 273, 273, 288, 288, 288, 288, 347, 347, 347, 347, 376, 376, 376, 376, 416, 416, 416, 416, 427, 427, 427, 427, 495, 495, 495, 495, 675, 675, 675, 675, 718, 718, 718, 718, 776, 776, 776, 776, 801, 801, 801, 801], "q = (0, 0, 1/2)": [78, 78, 80, 80, 82, 82, 96, 96, 100, 100, 102, 102, 126, 126, 139, 139, 149, 149, 153, 153, 160, 160, 175, 175, 180, 180, 201, 201, 207, 207, 209, 209, 213, 213, 230, 230, 238, 238, 270, 270, 278, 278, 282, 282, 287, 287, 293, 293, 324, 324, 354, 354, 363, 363, 386, 386, 399, 399, 399, 399, 417, 417, 451, 451, 497, 497, 530, 530, 646, 646, 647, 647, 708, 708, 727, 727, 763, 763, 776, 776, 814, 814, 823, 823], "q = (1/2, 0, 1/2)": [78, 78, 79, 79, 82, 82, 84, 84, 96, 96, 118, 118, 129, 129, 143, 143, 146, 146, 153, 153, 159, 159, 172, 172, 181, 181, 200, 200, 202, 202, 212, 212, 215, 215, 231, 231, 238, 238, 269, 269, 278, 278, 280, 280, 285, 285, 293, 293, 324, 324, 354, 354, 366, 366, 386, 386, 399, 399, 400, 400, 417, 417, 450, 450, 497, 497, 531, 531, 646, 646, 647, 647, 713, 713, 720, 720, 768, 768, 772, 772, 813, 813, 825, 825], "q = (1/2, 1/2, 1/2)": [80, 80, 80, 80, 96, 96, 96, 96, 123, 123, 123, 123, 137, 137, 137, 137, 151, 151, 151, 151, 167, 167, 167, 167, 183, 183, 183, 183, 208, 208, 208, 208, 228, 228, 228, 228, 246, 246, 246, 246, 278, 278, 278, 278, 286, 286, 286, 286, 339, 339, 339, 339, 373, 373, 373, 373, 405, 405, 405, 405, 438, 438, 438, 438, 505, 505, 505, 505, 669, 669, 669, 669, 709, 709, 709, 709, 770, 770, 770, 770, 815, 815, 815, 815], "q = (0, 1/2, 1/2)": [85, 85, 86, 86, 93, 93, 105, 105, 115, 115, 125, 125, 129, 129, 133, 133, 150, 150, 154, 154, 163, 163, 172, 172, 179, 179, 190, 190, 201, 201, 216, 216, 219, 219, 232, 232, 244, 244, 251, 251, 276, 276, 280, 280, 283, 283, 291, 291, 337, 337, 341, 341, 374, 374, 375, 375, 400, 400, 405, 405, 428, 428, 452, 452, 494, 494, 512, 512, 669, 669, 671, 671, 700, 700, 720, 720, 764, 764, 776, 776, 812, 812, 818, 818]}, "dispersion_cm-1": {"(ζ, 0, 0)": {"ζ = 0": [0, 0, 0, 61, 69, 86, 107, 107, 110, 112, 115, 123, 129, 134, 134, 137, 150, 155, 156, 160, 170, 171, 174, 174, 177, 183, 192, 194, 196, 202, 204, 210, 225, 228, 235, 246, 247, 247, 252, 274, 276, 277, 285, 285, 287, 290, 306, 317, 319, 322, 360, 362, 374, 375, 380, 391, 407, 409, 413, 415, 419, 426, 429, 443, 456, 460, 539, 541, 645, 646, 647, 648, 705, 709, 731, 750, 760, 774, 779, 784, 786, 800, 840, 841], "ζ = 1/4*": [21, 22, 39, 55, 62, 89, 102, 107, 109, 111, 118, 119, 128, 131, 135, 140, 146, 153, 160, 163, 171, 171, 171, 174, 175, 178, 193, 196, 201, 202, 202, 209, 225, 233, 234, 245, 247, 248, 254, 271, 274, 276, 282, 284, 294, 295, 304, 317, 317, 319, 361, 364, 369, 373, 385, 394, 400, 407, 415, 420, 421, 424, 430, 441, 457, 460, 540, 541, 645, 646, 647, 648, 706, 708, 732, 744, 765, 773, 780, 783, 788, 798, 841, 841], "ζ = 1/2": [40, 40, 42, 42, 80, 80, 95, 95, 108, 108, 124, 124, 126, 126, 139, 139, 146, 146, 165, 165, 169, 169, 171, 171, 175, 175, 197, 197, 199, 199, 207, 207, 230, 230, 240, 240, 248, 248, 262, 262, 275, 275, 282, 282, 300, 300, 306, 306, 318, 318, 364, 364, 368, 368, 392, 392, 400, 400, 421, 421, 421, 421, 436, 436, 458, 458, 540, 540, 645, 645, 648, 648, 707, 707, 737, 737, 771, 771, 782, 782, 792, 792, 841, 841]}, "(0, ζ, 0)": {"ζ = 0": [0, 0, 0, 61, 69, 86, 107, 107, 110, 115, 115, 123, 129, 134, 134, 136, 155, 156, 160, 165, 167, 170, 171, 174, 177, 183, 193, 194, 196, 202, 204, 210, 225, 228, 229, 242, 247, 252, 256, 267, 276, 277, 285, 285, 287, 293, 302, 306, 319, 336, 360, 362, 365, 374, 375, 391, 407, 409, 413, 419, 419, 426, 443, 456, 459, 460, 512, 541, 645, 646, 648, 705, 709, 731, 731, 744, 760, 767, 774, 779, 786, 788, 800, 840], "ζ = 1/4*": [35, 38, 64, 75, 84, 88, 96, 99, 100, 116, 121, 126, 127, 138, 139, 147, 149, 152, 156, 161, 164, 169, 170, 173, 183, 186, 198, 199, 201, 209, 215, 215, 220, 226, 229, 236, 252, 256, 257, 260, 268, 276, 278, 280, 283, 295, 297, 298, 325, 339, 359, 367, 369, 374, 375, 378, 409, 410, 412, 414, 419, 433, 436, 451, 471, 472, 504, 525, 657, 657, 661, 698, 707, 725, 732, 741, 761, 766, 775, 778, 786, 787, 803, 830], "ζ = 1/2": [70, 70, 71, 71, 84, 84, 100, 100, 109, 109, 120, 120, 136, 136, 147, 147, 148, 148, 160, 160, 161, 161, 166, 166, 200, 200, 201, 201, 210, 210, 221, 221, 225, 225, 231, 231, 249, 249, 253, 253, 273, 273, 274, 274, 281, 281, 296, 296, 345, 345, 348, 348, 374, 374, 379, 379, 410, 410, 413, 413, 423, 423, 443, 443, 487, 487, 499, 499, 671, 671, 679, 679, 712, 712, 736, 736, 764, 764, 776, 776, 786, 786, 813, 813]}, "(0, 0, ζ)": {"ζ = 0": [0, 0, 0, 61, 69, 86, 107, 107, 110, 112, 115, 123, 129, 134, 134, 136, 150, 156, 160, 160, 167, 171, 171, 174, 177, 183, 192, 194, 196, 202, 204, 210, 225, 229, 242, 244, 246, 247, 252, 267, 277, 280, 285, 285, 290, 302, 303, 306, 317, 319, 360, 362, 365, 374, 375, 380, 403, 407, 409, 413, 419, 419, 426, 443, 460, 512, 532, 541, 645, 646, 647, 648, 705, 709, 731, 738, 760, 767, 779, 786, 788, 800, 814, 855], "ζ = 1/4*": [43, 46, 69, 72, 81, 81, 100, 103, 104, 105, 111, 116, 121, 125, 133, 147, 154, 157, 157, 160, 165, 165, 166, 168, 174, 180, 194, 198, 203, 205, 206, 209, 214, 228, 237, 240, 241, 245, 261, 267, 272, 281, 283, 285, 289, 295, 298, 300, 318, 322, 356, 363, 363, 365, 382, 387, 394, 402, 405, 406, 411, 424, 437, 451, 474, 509, 531, 537, 645, 646, 647, 648, 706, 709, 726, 735, 761, 765, 776, 782, 801, 808, 815, 842], "ζ = 1/2": [78, 78, 80, 80, 82, 82, 96, 96, 100, 100, 102, 102, 126, 126, 139, 139, 149, 149, 153, 153, 160, 160, 175, 175, 180, 180, 201, 201, 207, 207, 209, 209, 213, 213, 230, 230, 238, 238, 270, 270, 278, 278, 282, 282, 287, 287, 293, 293, 324, 324, 354, 354, 363, 363, 386, 386, 399, 399, 399, 399, 417, 417, 451, 451, 497, 497, 530, 530, 646, 646, 647, 647, 708, 708, 727, 727, 763, 763, 776, 776, 814, 814, 823, 823]}}, "density_of_states": {"bin_width_cm-1": 50, "percent_of_modes": [1, 8, 12, 13, 12, 12, 3, 7, 8, 3, 2, 0, 1, 4, 5, 6, 4, 0]}, "mean_frequency_cm-1": 343, "mean_frequency_by_element_cm-1": {"Na": 199, "Tb": 139, "Ge": 299, "O": 440}, "debye_temperature_of_the_mean_frequency_K": 658, "widest_gap_cm-1": 104, "branch_groups": [{"branches": 68, "range_cm-1": [0, 541], "kinetic_energy_percent": {"O": 50, "Na": 18, "Tb": 18, "Ge": 15}}, {"branches": 8, "range_cm-1": [645, 750], "kinetic_energy_percent": {"O": 86, "Ge": 14}}, {"branches": 8, "range_cm-1": [760, 855], "kinetic_energy_percent": {"O": 89, "Ge": 11}}], "zero_point_energy_meV_per_atom": 63.7, "vibrational_free_energy_meV_per_atom": {"50 K": 64, "100 K": 62, "200 K": 51, "298 K": 33, "600 K": -60, "1000 K": -238}, "vibrational_entropy_J_per_K_mol_atoms": {"50 K": 1.5, "100 K": 5.6, "200 K": 14.3, "298 K": 21.4, "600 K": 36.4, "1000 K": 48.6}, "isochoric_heat_capacity_J_per_K_mol_atoms": {"50 K": 3.4, "100 K": 9.0, "200 K": 15.9, "298 K": 19.4, "600 K": 23.1, "1000 K": 24.3}, "isochoric_specific_heat_at_298_K_J_per_g_K": 0.426, "mean_on_site_force_constant_N_per_m": {"Na": 59, "Tb": 241, "Ge": 591, "O": 228}, "rms_displacement_along_one_axis_at_298_K_Å": {"Na": 0.11, "Tb": 0.07, "Ge": 0.071, "O": 0.09}, "rms_displacement_along_one_axis_at_0_K_Å": {"Na": 0.064, "Tb": 0.031, "Ge": 0.036, "O": 0.058}, "rms_displacement_by_axis_at_298_K_Å": {"Na": {"a": 0.119, "b": 0.108, "c": 0.102}, "Tb": {"a": 0.067, "b": 0.07, "c": 0.073}, "Ge": {"a": 0.068, "b": 0.076, "c": 0.068}, "O": {"a": 0.089, "b": 0.094, "c": 0.087}}}, "ground_state": {"method": "r²SCAN", "program": "our DFT code", "energy_above_hull_meV_per_atom": 0, "magnetic_order_without_4f_moments": "none"}, "notes_on_the_results": {"notes": ["The zone's boundary is listed only where a wave doubles the cell. The softest mode there has 57% of its kinetic energy on Tb, 21% on Ge and 17% on O, and moves the atoms mostly along b."]}, "run_times": {"this_property": ["Our DFT code, r²SCAN single point (28 atoms, 32 k-points): 22 s on 4 vCPUs (AMD EPYC).", "Our DFT code, r²SCAN single point, 114 runs: from 11 s (28 atoms, 32 k-points) to 40 s (56 atoms, 16 k-points) on 16 vCPUs, summing to 40 min.", "Our DFT code, r²SCAN DFPT permittivity and Born charges with their ground state (28 atoms, 24 k-points, 96-point k-mesh for the field's response in a reduced basis): 3.2 min on 16 vCPUs (AMD EPYC).", "phonopy, phonon spectrum and thermal properties from given force constants (28 atoms): 5 s on 4 vCPUs (AMD EPYC).", "phonopy, phonon density of states from given force constants (28 atoms): 2 s on 4 vCPUs (AMD EPYC).", "phonopy, phonon dispersion from given force constants (28 atoms): 2 s on 4 vCPUs (AMD EPYC).", "Together these used 12 vCPU-hours."]}}